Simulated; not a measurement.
{"series": "Capture at the levels of Ti_Si–H_i in β-Si₃N₄", "what_changes": "the charge", "about": "These values are gathered from the members' own records, and the series may have further members that aren't given here. A pair of members is compared in the methods that have both. The methods disagree on it if two put it in opposite orders, each by more than any stated margin, and it's otherwise too close to tell if one is within that margin. Signs are counted likewise. A percentage is null where the mean size is within the margin. Agreement between methods doesn't show that they're right.", "quantities": [{"quantity": "the level above the valence band, in eV", "methods_and_checks": ["DFT, in supercells of 120 to 224 sites, with the screened hybrid HSE06, r²SCAN with 1/ε∞ of exact exchange (DD-r²SCAN), the middle-range hybrid HISS and plain r²SCAN. Each has its own band edges and its own curves, along the line between the two charges' minima. A small v is a vacancy. HSE06's levels passed their lab check, missing 55 measured ones, mostly in Si, Ge and GaN, by 0.13 eV on average (10% of the gap), while HISS's and r²SCAN's failed it. HSE06's differences within a host missed by 0.14 eV, nearly their own mean size, its only three in oxides were about 0.4 eV too shallow, and no gate oxide or silicon nitride was checked."], "members": [{"member": "(+1/0)", "note": "Its own record has further notes.", "HSE06": 2.78, "DD-r²SCAN": 3.16, "HISS": 2.9, "r²SCAN": 2.43}, {"member": "(-1/-2)", "HSE06": 4.56, "DD-r²SCAN": 4.98, "HISS": 4.78, "r²SCAN": 4.15}], "agreement": {"margin": 0.03, "all methods": {"on_each_member's_sign": {"disagree": 0}, "on_each_pair's_order": {"disagree": 0}}, "DD-r²SCAN against HSE06": {"on_each_member's_sign": {"disagree": 0}, "on_each_pair's_order": {"disagree": 0}, "mean_difference": 0.4, "mean_absolute_difference_as_percent_of_the_mean_size": 10.9, "mean_absolute_difference_in_changes_between_members_as_percent_of_their_mean_size": 2.2}, "HISS against HSE06": {"on_each_member's_sign": {"disagree": 0}, "on_each_pair's_order": {"disagree": 0}, "mean_difference": 0.17, "mean_absolute_difference_as_percent_of_the_mean_size": 4.6, "mean_absolute_difference_in_changes_between_members_as_percent_of_their_mean_size": 5.6}, "r²SCAN against HSE06": {"on_each_member's_sign": {"disagree": 0}, "on_each_pair's_order": {"disagree": 0}, "mean_difference": -0.38, "mean_absolute_difference_as_percent_of_the_mean_size": 10.4, "mean_absolute_difference_in_changes_between_members_as_percent_of_their_mean_size": 3.4}}}, {"quantity": "the mean of the two charges' relaxation energies, in eV", "methods_and_checks": ["DFT, in supercells of 120 to 224 sites, with the screened hybrid HSE06, r²SCAN with 1/ε∞ of exact exchange (DD-r²SCAN), the middle-range hybrid HISS and plain r²SCAN. Each has its own band edges and its own curves, along the line between the two charges' minima. A small v is a vacancy. These missed their lab check: 20 in HSE06, mostly in GaN, were too large by 0.17 eV on average (53% of their mean), as an offset and not a factor, though changes within a host were good to 28%."], "members": [{"member": "(+1/0)", "note": "Its own record has further notes.", "HSE06": 0.8, "DD-r²SCAN": 0.85, "HISS": 0.89, "r²SCAN": 0.74}, {"member": "(-1/-2)", "HSE06": 0.77, "DD-r²SCAN": 0.81, "HISS": 0.84, "r²SCAN": 0.72}], "agreement": {"margin": 0.03, "all methods": {"on_each_member's_sign": {"disagree": 0}, "on_each_pair's_order": {"agree": 0, "disagree": 0}}, "DD-r²SCAN against HSE06": {"on_each_member's_sign": {"disagree": 0}, "on_each_pair's_order": {"agree": 0, "disagree": 0}, "mean_difference": 0.045, "mean_absolute_difference_as_percent_of_the_mean_size": 5.7, "mean_absolute_difference_in_changes_between_members_as_percent_of_their_mean_size": 33.3}, "HISS against HSE06": {"on_each_member's_sign": {"disagree": 0}, "on_each_pair's_order": {"agree": 0, "disagree": 0}, "mean_difference": 0.08, "mean_absolute_difference_as_percent_of_the_mean_size": 10.2, "mean_absolute_difference_in_changes_between_members_as_percent_of_their_mean_size": 66.7}, "r²SCAN against HSE06": {"on_each_member's_sign": {"disagree": 0}, "on_each_pair's_order": {"agree": 0, "disagree": 0}, "mean_difference": -0.055, "mean_absolute_difference_as_percent_of_the_mean_size": 7.0, "mean_absolute_difference_in_changes_between_members_as_percent_of_their_mean_size": 33.3}}}, {"quantity": "the classical barrier to capturing an electron, in eV, where the level is in the gap and the curves give one under 2.5", "methods_and_checks": ["DFT, in supercells of 120 to 224 sites, with the screened hybrid HSE06, r²SCAN with 1/ε∞ of exact exchange (DD-r²SCAN), the middle-range hybrid HISS and plain r²SCAN. Each has its own band edges and its own curves, along the line between the two charges' minima. A small v is a vacancy. These missed their lab check: half of 16 in HSE06 were 0.12 to 2.3 eV where the measured activation energy is under 0.09, so a high one doesn't show that the real capture is slow."], "members": [{"member": "(+1/0)", "note": "Its own record has further notes. HSE06's and r²SCAN's rest on an extended curve."}, {"member": "(-1/-2)", "note": "DD-r²SCAN's and HISS's rest on an extended curve.", "HSE06": 0.07, "r²SCAN": 0.01}]}]}